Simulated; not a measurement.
{"film": "amorphous Ga–Zn oxide (Ga:Zn = 1:1)", "defect": "one H in an oxygen vacancy", "method": "Plane-wave PAW DFT in VASP 6.6.1, with the potentials In_d, Ga_d_GW, Zn, O and H, at 450 eV, in a periodic amorphous cell of about 72 metal atoms, made self-consistent at the one k-point (¼, ¼, ¼). Each run begins with a rough one in PBEsol, which in a charged cell gives a BRMIX warning, as it starts from neutral atoms. Every run is a single point at a structure that r²SCAN relaxed in our DFT code, in a cell that a learned potential had quenched. A defect's structure is a minimum from a search about one site. It needn't be the lowest there, nor its charge the stable one. The cell has one defect for about 100 O, and a uniform background cancels any charge. Its O are matched to the perfect film's by the least movement, which also names any vacant site, and a distance from the defect is from the nearest of that site and its H. r²SCAN and LAK are meta-GGAs, and HSE06 is a screened hybrid. A quadrupole coupling, as NMR sees it, is C_Q = eQV_zz/h, where V_zz is the largest principal value in size of the electric field gradient at the nucleus, with the atoms at rest and no spin. η is that tensor's asymmetry, from 0 to 1, and near 1 the sign of C_Q means little. Q is 2.85783 for ²H, −25.58 for ¹⁷O, 772 for ¹¹⁵In, 107 for ⁷¹Ga and 122 for ⁶⁷Zn, in mb (Pyykkö, Mol. Phys. 116, 1328, 2018), the last good to 8%. The cores are frozen, so their polarisation is left out. The atoms described are any H, any hydroxyl's O, the nearest metal to any H on metal and, where electrons are trapped, the nearby metal or pair of metals whose spheres gain most s electrons in r²SCAN. Beside an H, those must also match the metals that hold the electrons in our DFT code. If that leaves no O or no metal, the most changed one is added, which is that within 4 Å whose 1s level the defect moves most, up or down. In, Ga and Zn count as bonded to O within 2.65, 2.35 and 2.5 Å, and to H within 2.45, 2.2 and 2.25, and H to O within 1.3.", "film's_making": "The film is modelled by 8 cubic, periodic and stoichiometric cells of 162 atoms, with no surface and no hydrogen of their own. A learned potential cooled each from a melt, at 10 K/ps from 1,900 to 700 K, at no pressure. r²SCAN relaxed the cells to zero pressure, though a cube keeps a shear stress of about 1 GPa, and aged them: it put a vacancy (neutral, and +2) or a proton at each O, or a hydride beside each metal atom, relaxed, undid that and relaxed again, and kept any form that was over 0.04 eV lower with no O–O or metal–metal bond. A wider search can still find lower ones. A sputtered or ALD film isn't made so, and its structure may differ.", "known_errors": "Against PySCF's r²SCAN with all electrons in 11 small molecules, the gradients at In, Ga and Zn were on average 10 to 12% too small with the usual potentials, and 2 to 4% with semicore ones, which free the next s and p shells. With either they were about 4% too small at O, and 3% too large at H. In four cells of amorphous InGaZnO₄, semicore potentials raised In's by 10%, Ga's by 9% and Zn's by 4%. No value here is corrected for that. In five defects' cells with the usual potentials, a cutoff of 600 eV or four k-points moved an element's in r²SCAN by under 1% on average. No larger cell was tried, and no second code has repeated a film.", "lab_check": "Against seven measured couplings of Zn, Ga and O in crystalline oxides and hydroxides, r²SCAN's median miss was 20%, which misses our bar of 15%, LAK's 20% and HSE06's 18%. r²SCAN's were 20 to 26% too small at three Ga, 43% at the one Zn, and up to 17% too large at three O. With semicore potentials, which we tried afterwards, its median miss was 18%. We found none at In or H, or in a film.", "series": "Quadrupole couplings: single H atoms in oxygen vacancies in amorphous Ga–Zn oxide (Ga:Zn = 1:1)", "cell": {"name": "cell 2, site 115", "atoms_with_no_defect": "Ga36 Zn36 O90", "side_Å": 12.53, "film's_density_g/cm³": 5.17}, "charge": "−1", "hydrogen_is": "H on metal", "metals_about_the_vacant_site_in_the_perfect_film": "Ga2Zn", "atoms_within_4_Å_of_the_defect_or_described_below,_by_their_numbers_in_this_cell,_xyz_in_Å": "the vacant site: 0.52 -0.23 0.44; H 161: 0.00 0.00 0.00; Ga 32: 0.59 -0.12 -1.46; O 121: 1.31 -1.21 1.74; Zn 49: -0.61 -1.42 1.43; Ga 17: 2.53 0.21 1.70; O 152: 2.84 0.53 -0.08; O 103: -0.95 -0.61 -2.44; O 156: -2.05 -2.01 0.23; O 97: 1.08 1.44 -2.29; O 90: 1.54 1.80 2.30; O 87: 1.79 -1.41 -2.07; Zn 40: -2.13 0.94 -2.01; Zn 41: -0.05 1.23 3.26; O 119: -1.40 -0.52 3.03; Ga 30: 1.68 -3.02 1.67; Zn 43: -1.61 -2.28 -1.80; O 158: -1.51 2.66 -1.45; Zn 52: 2.51 2.14 -1.10; O 149: -0.13 -3.43 1.72; Ga 26: 3.12 -2.34 -1.21; O 145: 2.37 -3.44 0.05; O 95: -3.61 0.41 1.04; Ga 34: 4.01 -0.33 3.62", "about_this_form": ["A wider search in r²SCAN has since found a lower form at this site and charge.", "Its H is bonded as at charge +1, and metals nearby trap the two further electrons. Except in Ga-rich films with no In, such forms nearly always lie over their site's form at +1 in HSE06, even with the Fermi level at the conduction edge."], "nuclei": [{"nucleus": "²H of atom 161", "is": "an H on metal", "neighbours_(and_how_many_O_each_metal_has)": "Ga at 1.58 Å (3 O), Zn at 2.10 Å (4 O); nearest O at 2.49 and 2.69 Å", "C_Q_MHz": {"r²SCAN": 0.076, "LAK": 0.08, "HSE06": 0.078}, "η": {"r²SCAN": 0.09, "LAK": 0.08, "HSE06": 0.1}}, {"nucleus": "¹⁷O of atom 121", "is": "the most changed O within 4 Å", "neighbours_(and_how_many_O_each_metal_has)": "Ga at 1.85 Å (4 O), Ga at 1.87 Å (3 O), Zn at 1.95 Å (4 O)", "from_the_defect_Å": 1.81, "in_the_perfect_film": "Ga at 1.90 Å (4 O), Ga at 1.92 Å (4 O), Ga at 1.95 Å (4 O)", "moved_from_there_Å": 1.48, "in_the_perfect_film_in_r²SCAN": {"C_Q_MHz": 6.07, "η": 0.38}, "C_Q_MHz": {"r²SCAN": 5.25, "LAK": 4.9, "HSE06": 5.42}, "η": {"r²SCAN": 0.33, "LAK": 0.35, "HSE06": 0.35}}, {"nucleus": "⁷¹Ga of atom 32", "is": "the nearest metal to an H on metal", "neighbours": "O at 1.83, 1.86 and 1.89 Å; H at 1.58 Å; nearest metal Zn at 2.98 Å", "from_the_defect_Å": 1.58, "in_the_perfect_film": "O at 1.83, 1.83, 1.85 and 1.87 Å; nearest metal Zn at 3.04 Å", "moved_from_there_Å": 0.09, "in_the_perfect_film_in_r²SCAN": {"C_Q_MHz": -6.6, "η": 0.92}, "C_Q_MHz": {"r²SCAN": -20.1, "LAK": -20.0, "HSE06": -20.3}, "η": {"r²SCAN": 0.45, "LAK": 0.47, "HSE06": 0.45}}, {"nucleus": "⁷¹Ga of atom 34", "is": "a metal with a share of the trapped electrons", "neighbours": "O at 1.88, 1.88 and 1.92 Å; nearest metal Ga at 2.48 Å", "from_the_defect_Å": 4.72, "in_the_perfect_film": "O at 1.83, 1.83, 1.86 and 1.92 Å; nearest metal Ga at 3.04 Å", "moved_from_there_Å": 0.29, "s_electrons_gained_in_r²SCAN": 0.1, "in_the_perfect_film_in_r²SCAN": {"C_Q_MHz": -7.3, "η": 0.68}, "C_Q_MHz": {"r²SCAN": -22.7, "LAK": -24.2, "HSE06": -23.8}, "η": {"r²SCAN": 0.5, "LAK": 0.46, "HSE06": 0.47}}, {"nucleus": "⁷¹Ga of atom 17", "is": "a metal with a share of the trapped electrons", "neighbours": "O at 1.83, 1.87 and 1.96 Å; nearest metal Ga at 2.48 Å", "from_the_defect_Å": 2.41, "in_the_perfect_film": "O at 1.77, 1.85, 1.86 and 1.90 Å; nearest metal Ga at 3.07 Å", "moved_from_there_Å": 0.64, "s_electrons_gained_in_r²SCAN": 0.07, "in_the_perfect_film_in_r²SCAN": {"C_Q_MHz": -16.7, "η": 0.32}, "C_Q_MHz": {"r²SCAN": -21.8, "LAK": -22.8, "HSE06": -23.0}, "η": {"r²SCAN": 0.6, "LAK": 0.59, "HSE06": 0.58}}], "other_atoms_within_4_Å": {"columns": "the atom (and its neighbours), its distance from the defect in Å, C_Q in MHz in the perfect film in r²SCAN, the same here in r²SCAN, LAK and HSE06, and η here in r²SCAN", "rows": ["Zn 49 (4 O and 1 H, was 4 O) 1.91 -6.9 -23.3 -23.8 -24.1 0.85", "O 152 (GaZn2) 2.49 -4.41 -4.01 -3.80 -4.14 0.52", "O 103 (GaZn3, was GaZn2) 2.68 3.67 2.46 2.36 2.54 0.85", "O 156 (GaZn3) 2.87 3.08 3.24 3.08 3.33 0.83", "O 97 (Ga2Zn) 2.91 6.10 5.87 5.50 6.04 0.73", "O 90 (Ga2Zn) 2.93 4.65 3.79 3.59 3.94 0.70", "O 87 (Ga3) 3.05 6.10 6.18 5.77 6.41 0.30", "Zn 40 (4 O) 3.08 -21.0 -21.1 -21.5 -22.1 0.74", "Zn 41 (4 O) 3.23 29.7 27.4 27.9 27.8 0.36", "O 119 (Ga2Zn2) 3.24 2.39 2.39 2.25 2.51 0.61", "Ga 30 (4 O) 3.27 -16.3 13.6 13.5 14.0 0.23", "Zn 43 (4 O) 3.32 -23.9 -26.3 -26.4 -27.6 0.69", "O 158 (GaZn2) 3.38 5.49 5.57 5.33 5.66 0.54", "Zn 52 (4 O) 3.46 -13.8 -13.9 -14.2 -14.6 0.70", "O 149 (GaZn3) 3.51 3.63 -2.07 -1.87 -2.23 0.87", "Ga 26 (4 O) 3.73 14.1 15.3 15.4 15.9 0.48", "O 145 (Ga2Zn) 3.73 6.07 5.73 5.34 5.93 0.36", "O 95 (Ga3) 3.78 5.97 6.04 5.69 6.23 0.46"]}, "run_times": ["r²SCAN ground state, with core levels and field gradients, in VASP, 2 runs (162 atoms): 400 to 571 s each on 16 vCPUs (AMD EPYC, Intel Xeon).", "LAK ground state, with core levels and field gradients, in VASP (162 atoms): 595 s on 16 vCPUs (AMD EPYC).", "HSE06 ground state, with core levels and field gradients, in VASP (162 atoms): 2,368 s on 16 vCPUs (Intel Xeon)."]}